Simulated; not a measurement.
{"formula": "BiMgTaO5", "space_group": "P2_1/c", "property": "relaxed structure and formation energy", "method": {"name": "r²SCAN", "program": "dft", "known_error": "On oxides and halides in our tests, it missed measured formation enthalpies by 0.07 eV per atom and volumes by 1% on average. Its competing phases and elements may have used any of our builds. Put on one zero, their energies agreed within 0.13 meV per atom in nine of ten, but about one magnetic run in fifty ended in another state."}, "notes": ["A learned potential took the relaxation's first steps, and DFT finished it. No distortion of lower symmetry was looked for, except any that an order of spins or orbitals brings, so the crystal may be unstable against one.", "The values with spin–orbit coupling rest on a further run, with no atom moved. All the others leave it out. In our tests on four compounds of Pb, formation energies lay 0.12 eV per atom below measured enthalpies on average without the coupling, and 0.03 below with it.", "The hull is built from a list of measured and predicted phases of these elements, in the same method. Most of those were relaxed by a learned potential and then loosely by DFT, which in a few left the potential's cell as it was.", "In our tests the cohesive energies of 22 transition metals missed by 0.4 eV per atom on average, and a compound carries its elements' errors in proportion.", "Without spin–orbit coupling, which lowers free atoms of Tl, Pb, Bi and Po, the cohesive energy is too high.", "A label such as O1 counts that element's sites, in the structure's order.", "The relaxed crystal is itself among the listed phases, one from the Materials Project.", "With spin–orbit coupling a gap in r²SCAN is usually too narrow, so it needn't be nearer the real one than the gap without."], "caution": "Some of these results are doubtful; see the notes after them.", "values": {"formation_energy_eV_per_atom": -2.477, "energy_above_hull_meV_per_atom": 90, "cohesive_energy_eV_per_atom": 5.75, "band_gap_eV": 4.1, "gap_is_direct": false, "least_direct_gap_eV": 4.17, "density_g_per_cm3": 6.8, "volume_Å3_per_atom": 15.09, "magnetic_order": "none", "formation_energy_with_spin_orbit_eV_per_atom": -2.418, "band_gap_with_spin_orbit_eV": 3.84, "least_direct_gap_with_spin_orbit_eV": 3.88, "dimensions_of_bonding": 3, "is_polar": false, "nearest_neighbours_Å": {"Ta–O": 1.81, "Mg–O": 2.02, "Bi–O": 2.13}, "neighbours": {"Bi": "6 O (5 at 2.13 to 2.48 and 1 at 2.81 Å)", "Mg": "6 O at 2.02 to 2.19 Å [MgO₆ octahedron, angles 79 to 101°]", "Ta": "4 O at 1.81 to 1.88 Å [TaO₄ tetrahedron, angles 100 to 115°]", "O1": "1 Ta at 1.81 Å, 1 Mg at 2.02 Å and 1 Bi at 2.81 Å", "O2, O4 and O5": "1 Ta at 1.86 to 1.88 Å, 1 Mg at 2.09 to 2.19 Å and 1 Bi at 2.31 to 2.48 Å", "O3": "2 Mg at 2.10 and 2.15 Å and 2 Bi at 2.13 and 2.23 Å"}, "shortest_distances_of_other_pairs_Å": {"Mg–Mg": 3.23, "Bi–Mg": 3.31, "Bi–Bi": 3.4, "Bi–Ta": 3.41, "Mg–Ta": 3.43}, "lowest_mixture_of_other_formulas": [{"formula": "Bi4Ta2O11", "space_group": "P-1", "share_of_atoms": 0.531, "formation_energy_eV_per_atom": -2.099, "structure_is_from": "the Materials Project"}, {"formula": "Mg4Ta2O9", "space_group": "P-3c1", "share_of_atoms": 0.469, "formation_energy_eV_per_atom": -3.098, "structure_is_from": "the Materials Project"}], "energy_above_that_mixture_meV_per_atom": 90}, "structure": {"cell": {"a": 5.346, "b": 11.877, "c": 8.242, "beta": 112.66}, "sites": [["Bi", "4e", 0.0598, 0.0937, 0.1671], ["Mg", "4e", 0.4507, 0.0783, 0.8301], ["Ta", "4e", 0.1843, 0.6427, 0.9691], ["O", "4e", 0.1704, 0.1762, 0.6514], ["O", "4e", 0.2208, 0.5632, 0.173], ["O", "4e", 0.2396, 0.0244, 0.9845], ["O", "4e", 0.3041, 0.5601, 0.8182], ["O", "4e", 0.3257, 0.7127, 0.5194]], "relaxed_in": "r²SCAN", "before_relaxation": {"source": "a calculated one from the Materials Project", "space_group": "P2_1/c", "cell": {"a": 5.424, "b": 12.002, "c": 8.319, "beta": 112.64}, "sites": [["Bi", "4e", 0.0533, 0.0935, 0.1659], ["Mg", "4e", 0.4527, 0.0772, 0.8289], ["Ta", "4e", 0.1844, 0.6445, 0.969], ["O", "4e", 0.1705, 0.1757, 0.65], ["O", "4e", 0.229, 0.5656, 0.1748], ["O", "4e", 0.242, 0.0268, 0.9855], ["O", "4e", 0.3027, 0.5615, 0.8187], ["O", "4e", 0.3222, 0.71, 0.5184]]}}, "notes_on_the_results": {"notes": ["Through its 6 O, Bi shares edges with 1 Bi, 3 Mg and 1 Ta, and corners with 2 Mg and 2 Ta. Through its 6 O, Mg shares edges with 3 Bi and 1 Mg, and corners with 2 Bi and 4 Ta. Through its 4 O, Ta shares an edge with 1 Bi, and corners with 2 Bi and 4 Mg.", "The formation energy is relative to rhombohedral Bi, hcp Mg, bcc Ta and O₂ molecules.", "Another structure of this formula, one from the Materials Project in space group Pbca, lies 50 meV per atom below the crystal. That structure has a formation energy of −2.526 eV per atom and 12.8 Å³ per atom, and is listed with 64 atoms in its primitive cell. On its own mesh of k-points, that structure's gap is 3.6 eV in r²SCAN.", "No moments survive from a start with parallel spins.", "The band gap is indirect, from a point near k = (0.27, 0, −0.38) to Γ. The least direct gap lies at a point near k = (0.1, 0.02, −0.32). Here k is in the reciprocal axes of the conventional cell.", "Its band edges weren't searched for again with spin–orbit coupling, so its gap with that may be too wide.", "Without spin–orbit coupling, a wide gap in r²SCAN of an oxide of Bi is typically within about 10% of the measured edge of absorption."]}, "run_times": {"relaxation_and_ground_state": ["The learned potential PET-MAD, first guess at the structure, which DFT may not use (32 atoms): 13 s on 4 vCPUs (Intel Xeon).", "r²SCAN single point, 3 runs (32 atoms): from 6 s (12 k-points) to 65 s (24 k-points, spin-polarised) on 4 vCPUs, summing to 1.7 min.", "r²SCAN relaxation (32 atoms, 24 k-points, 7 steps): 32 s on 4 vCPUs (AMD EPYC 9R45).", "r²SCAN single point with band energies, 3 runs (32 atoms, 24 k-points): from 40 s (bands at 38 k-points) to 97 s (bands at 17 k-points) on 4 vCPUs, summing to 3.6 min.", "r²SCAN+SOC single point with band energies (32 atoms, 12 k-points, bands at 16 k-points): 1.9 min on 4 vCPUs (Intel Xeon Platinum 8488C).", "Together these used 32 vCPU-minutes."]}}